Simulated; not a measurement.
{"formula": "SrSi7N10", "space_group": "Pc", "property": "point defect", "of": {"defect": "O on N's site", "site": ["N", "2a", 0.2037, 0.156, 0.3335]}, "method": {"name": "r²SCAN supercell at one k-point, searched from several starting structures in PBEsol, corrected for its size, and set against HSE06's band edges", "program": "VASP 6.6.1, with our DFT code for the band edges and the permittivity, and pydefect 0.10.1 for the correction"}, "notes": ["The remaining notes are on the crystal's structure and ground state.", "The gap in r²SCAN is typically 20 to 30% too narrow, by our tests."], "caution": "Some of these results are doubtful; see the notes after them.", "values": {"host_band_gap_eV": 5.32, "stable_charges": [1, -1], "transition_levels": [{"charges": "+1/-1", "above_valence_band_eV": 3.93, "below_conduction_band_eV": 1.4}], "formation_energy_with_fermi_level_at_valence_band_top_eV": {"+1": -2.26, "0": 2.21, "-1": 5.59}, "formation_energy_with_fermi_level_in_mid_gap_eV": 0.4, "growth_for_these_energies": {"favours_the_defect": "most", "chemical_potentials_from_elements_at_0_K_eV": {"O": -4.98, "N": -2.15}, "in_equilibrium_with": ["the phases into which the crystal would decompose, in its place", "solid Si₃N₄ from the Materials Project", "solid Sr₂Si₅N₈ from the Materials Project", "solid SrSi₆N₈ from the Materials Project", "solid Sr₂SiO₄ from the Materials Project"]}}, "structure": {"cell": {"a": 6.835, "b": 6.729, "c": 9.61, "beta": 106.11}, "sites": [["Sr", "2a", 0.005, 0.0507, 0.0054], ["Si", "2a", 0.1015, 0.3761, 0.3556], ["Si", "2a", 0.2852, 0.3654, 0.6721], ["Si", "2a", 0.4121, 0.0258, 0.3372], ["Si", "2a", 0.467, 0.3708, 0.9773], ["Si", "2a", 0.5972, 0.0267, 0.649], ["Si", "2a", 0.6548, 0.3805, 0.2811], ["Si", "2a", 0.8419, 0.395, 0.5913], ["N", "2a", 0.0635, 0.3821, 0.532], ["N", "2a", 0.2037, 0.156, 0.3335], ["N", "2a", 0.2471, 0.416, 0.8405], ["N", "2a", 0.3827, 0.1317, 0.6879], ["N", "2a", 0.4524, 0.4619, 0.1411], ["N", "2a", 0.5043, 0.1175, 0.9931], ["N", "2a", 0.6319, 0.1298, 0.3006], ["N", "2a", 0.6644, 0.4986, 0.4406], ["N", "2a", 0.7952, 0.1659, 0.6437], ["N", "2a", 0.872, 0.422, 0.2263]], "relaxed_in": "r²SCAN", "starting_structure": "a calculated one from the Materials Project"}, "ground_state": {"method": "r²SCAN", "program": "our DFT code", "energy_above_hull_meV_per_atom": 16, "magnetic_order": "none"}, "notes_on_the_results": {"notes": ["Charges from +1 to −1 were calculated, in a supercell of 72 atoms whose images lie 9.6 Å apart. There, at one mean-value k-point, away from Γ, VASP relaxed 14 defect structures with PBEsol, and then, with r²SCAN, the best at each charge that the defect held. A relaxation stops, often at its first step in the second functional, once it is predicted to gain under 4 meV more in the first or 8 meV in the second, and that gain is counted. One that runs out of steps may have up to 50 meV left. The size correction (after Kumagai and Oba) uses a static permittivity of 9 to 25 by axis. Of three sites it is on the one that is lowest at a charge of +1, by 0.73 and 1.26 eV in PBEsol. Its other charges were started only there, and on another site its levels may differ. Of the ten sites that N has, only three were calculated.", "Aligned by the mean electrostatic potential, HSE06's valence-band top lies 0.64 eV below r²SCAN's, and its conduction-band bottom 0.11 eV above r²SCAN's, whose gap is 4.57 eV with the supercell's settings. Unless it is said below, a deep level stays put while those edges move, so its depth changes by that edge's shift.", "The level (+1/−1) takes more than one electron at once (negative U), and there the charge 0 lies 0.54 eV higher.", "At a charge of +1, it has 2 Si at 1.67 Å, where N had 2 Si at 1.67 Å. At a charge of −1, it has 1 Si at 1.59 Å, where N had 2 Si at 1.67 Å (of which 1 Si is now 3.58 Å away), and lies 0.4 Å off the site, and one Si atom has moved 1.5 Å away from the defect's site.", "These energies put the crystal 16 meV per atom above its competing phases of other formulas, which is within the functional's error, so it is taken as level with them, which narrows the chemical potentials' range or fixes them.", "N₂ and O₂ are taken as no richer than at 1000 K and 1 bar, and all else is at 0 K. With the Fermi level less than 2.26 eV above the valence-band top its energy is below zero, so it would form until it had pushed the Fermi level back.", "Only the nearest neighbours are listed, so longer bonds may be left out. HSE06 often makes so wide a gap too narrow, by a few tenths of an eV or, in the widest, by over 2 eV, so levels may lie further from one edge or both than is given, and one just inside the true gap may be missed. The edges' error also passes into the formation energies of charged states, and of those with a shallow or localised carrier."], "on_the_method": {"known_error": "Twenty donors' levels were 0.15 eV from measured ones on average, but the seven deeper than 0.1 eV were 0.4 off and the worst 1.4; formation energies were 0.5 eV off for Schottky and Frenkel pairs, nearly all in halides, and a like calculation of neutral oxygen vacancies was 0.8 eV off."}}, "run_times": {"this_property": ["Our DFT code, r²SCAN single point (36 atoms, 24 k-points): 22 s on 4 vCPUs (AMD EPYC).", "Our DFT code, HSE06 single point with band energies (36 atoms, 12 k-points, bands at 1 k-point): 1.8 min on 16 vCPUs (AMD EPYC).", "Our DFT code, r²SCAN single point with band energies (36 atoms, 48 k-points, bands at 4 k-points): 13 s on 16 vCPUs (AMD EPYC).", "Our DFT code, r²SCAN DFPT Γ-point phonons, permittivity and Born charges with their ground state (36 atoms, 24 k-points, further k-points of its own for the field's response): 1.7 min on 16 vCPUs (AMD EPYC).", "pydefect, finite-size charge corrections, 13 runs: 2 to 3 s each on 4 vCPUs (AMD EPYC), summing to 38 s.", "Its runs, timed or not, include those on the perfect crystal, and any on an element, but not those behind its hull of competing phases."]}}